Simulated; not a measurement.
{"formula": "KNdGeS4", "space_group": "P2_1", "property": "spontaneous polarisation and its reversal", "method": {"name": "r²SCAN+rVV10, by the Berry phase along a path from a relaxed non-polar structure, at 0 K", "program": "Our DFT code, with our own scripts for that structure, the path, the branch and the barrier", "known_error": "In our tests on 22 ferroelectric phases, the polarisation at 0 K was typically 28% from the one measured at finite temperature and usually too high, by half or more in all five with barriers under 5 meV per atom. At worst it was 6.6 times the measured one in SrBi₂Ta₂O₉ and 3.5 times in Sn₂P₂S₆, or 1.9 and 2.3 times other published values, which we took up only after seeing those misses. No measurement tests the barrier or the field."}, "notes": ["The polarisation is the change from the reference, a non-polar structure halfway to the reversed crystal, on the one branch that the Berry phase follows over 6 points of a path from there to the crystal, which are interpolated and not relaxed. It is the charge that this route carries, and one that moves other atoms, or turns whole molecules, can give another size or the opposite sign.", "The reference was relaxed with its symmetry held, and is given with its own axes, origin and order of sites.", "The shifts of the crystal's sites run from the reference to the crystal, and are measured from the mean of the S atoms.", "The reference is the top of the path. Another route could be easier.", "The ideal field comes from the path's steepest slope of the energy against the polarisation, with the whole crystal turning over at once. Real crystals switch at far lower fields, by moving the walls between domains, if they don't break down first.", "Of six far references that were found, DFT was given only the one that a learned potential, PET-OMat, chose after relaxing each itself. No value here is the potential's.", "References were sought only in the crystal's primitive cell. An antipolar order that needs a larger cell wasn't tried, and could lie far lower, even below the crystal.", "The tests that give the known error had no compound of Nd.", "The remaining notes are on the crystal's structure and ground state.", "Nd is calculated as trivalent, with its 4f electrons held in the core, so their moment and levels are left out. Its PAW file is pslibrary's, regenerated with an added f projector that was set by agreement with VASP.", "The gap in r²SCAN+rVV10 is usually too narrow, but the 4f levels that are left out, above all Pr's and Tb's, can really lie inside a wide gap, and make the real one narrower still."], "caution": "Some of these results are doubtful; see the notes after them.", "structure": {"cell": {"a": 6.591, "b": 6.696, "c": 8.566, "beta": 107.71}, "sites": [["K", "2a", 0.2331, 0, 0.4353], ["Nd", "2a", 0.2706, 0.0131, 0.9467], ["Ge", "2a", 0.2804, 0.4831, 0.1843], ["S", "2a", 0.0823, 0.4804, 0.3467], ["S", "2a", 0.0818, 0.4322, 0.9273], ["S", "2a", 0.4767, 0.7433, 0.7693], ["S", "2a", 0.4833, 0.7525, 0.2157]], "relaxed_in": "r²SCAN+rVV10", "starting_structure": "a calculated one from the Materials Project"}, "values": {"spontaneous_polarisation_μC_per_cm2": 9.1, "switching_barrier_upper_bound_meV_per_atom": 5.8, "polar_well_depth_upper_bound_meV_per_atom": 5.8, "ideal_switching_field_upper_bound_MV_per_cm": 6.1, "its_components_along_the_axes_μC_per_cm2": {"b": 9.1}, "quanta_between_branches_μC_per_cm2": {"b": 29.8}, "shifts_along_the_polarisation_Å": {"K": 0.15, "Nd": 0.24, "Ge": 0.04, "S1": 0.02, "S2": -0.3, "S3": 0.16, "S4": 0.12}, "reference_band_gap_eV": 2.45, "reference_energy_above_the_crystal_meV_per_atom": 5.8, "reference_structure": {"space_group": "P2_1/m", "cell": {"a": 6.58, "b": 6.619, "c": 8.588, "beta": 107.59}, "sites": [["K", "2e", 0.2348, 0.25, 0.4363], ["Nd", "2e", 0.2693, 0.25, 0.9454], ["Ge", "2e", 0.7192, 0.25, 0.8148], ["S", "2e", 0.9142, 0.25, 0.075], ["S", "2e", 0.9171, 0.25, 0.6523], ["S", "4f", 0.4952, 0.5071, 0.7763]]}}, "ground_state": {"method": "r²SCAN+rVV10", "program": "our DFT code", "energy_above_hull_meV_per_atom": 0, "magnetic_order_without_4f_moments": "none"}, "notes_on_the_results": {"notes": ["The path has a gap at every point that was calculated.", "The search went on to far references, which take a large shear, or a shift of over 1.2 Å for some atom or 0.56 Å as a root mean square. Their paths' values are printed only for comparison, since a real crystal may well not switch by so long a route.", "A far one, in space group P2_12_12, lies 95.8 meV per atom above the crystal. Its unrelaxed path's barrier is 450 meV per atom, and it carries 50.5 μC/cm²."]}, "run_times": {"this_property": ["Our DFT code, r²SCAN+rVV10 relaxation, 2 runs (14 atoms): 11 s (24 k-points, 7 steps) and 37 s (36 k-points, 13 steps) on 16 vCPUs (Intel Xeon).", "Our DFT code, r²SCAN+rVV10 single point (14 atoms, 120 k-points): 7 s on 16 vCPUs (AMD EPYC).", "Our DFT code, r²SCAN+rVV10 single point (14 atoms, 96 k-points): 30 s on 4 vCPUs (Intel Xeon).", "Our DFT code, r²SCAN+rVV10 single point with band energies, 3 runs (14 atoms, 24 k-points): from 9 s (bands at 27 k-points) to 23 s (bands at 76 k-points) on 16 vCPUs, summing to 41 s.", "Our DFT code, r²SCAN+rVV10 single point with band energies, 2 runs (14 atoms, 24 k-points): 13 s (bands at 4 k-points) and 14 s (bands at 10 k-points) on 4 vCPUs.", "Our DFT code, r²SCAN+rVV10 single point with Berry-phase polarisation, 6 runs (14 atoms, 100 k-points): 6 to 23 s each on 16 vCPUs, summing to 62 s.", "Our DFT code, r²SCAN+rVV10 single point with Berry-phase polarisation, 10 runs (14 atoms, 48 k-points): 16 to 40 s each on 4 vCPUs (AMD EPYC), summing to 3.4 min.", "The learned potential PET-OMat, screening of polarisation-switching paths (14 atoms, 6 paths): 38 s on 4 vCPUs (AMD EPYC).", "Together these used 62 vCPU-minutes."]}}